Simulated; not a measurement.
{"formula": "K3U2ZrO9", "space_group": "P3m1", "property": "phonon spectrum", "method": {"name": "harmonic phonons by finite displacements in r²SCAN+U", "program": "The DFT code for the forces and phonopy 4.13 for the interpolation, with our own scripts for the force constants and sums", "known_error": "In our tests of r²SCAN on magnetic insulators, mostly with a U, the highest optical frequency at Γ, without any longitudinal shift, was typically 1% from the measured one and at worst 35% (17 crystals), and the entropy, which lacks the spins' part, up to 22% too low (4)."}, "notes": ["The force constants are from frozen waves at 4 distinct wavevectors, on a superlattice that is at least 11 Å across.", "The LO–TO splitting is from Born charges and ε∞ found by perturbation theory with PBEsol+U, on the crystal as relaxed in PBEsol+U, with a U of 4 eV on uranium, so the longitudinal modes and the highest frequency are less sure than the rest.", "The optical frequencies at Γ are without the shift of the longitudinal modes.", "The sums over the modes are given whether or not the crystal survives to each temperature, and leave out anharmonicity, thermal expansion and the spins' part.", "An instability between the calculated wavevectors could be missed, as could a weak one to a uniform strain.", "The Debye temperature is that of a Debye spectrum with the same mean frequency, and can lie far from the usual one, which rests on the sound waves.", "The dispersion's lines are in the reciprocal axes of the conventional cell, and run from Γ up to the wave that doubles the primitive cell. A point with * is interpolated, which is least sure for the lowest branches, and can make a real mode imaginary. At ζ = 0 the longitudinal modes have their shift for that direction.", "The vibrations are calculated without spin–orbit coupling, which can shift them with such heavy atoms.", "The remaining notes are on the crystal's structure and ground state.", "The ground state's moments on uranium are the spins alone, without the orbital moments that spin–orbit coupling brings. The real moments on uranium, and their order, may be quite different, or they may vanish.", "In our tests on UO₂, CeO₂ and CeF₃, the gap in r²SCAN+U was about 1 to 3 eV too narrow (against the measured gaps in Chen and Kaltsoyannis, J. Phys. Chem. C 126, 11426, 2022; Lukens et al., Chemical Science, 2023; and Itoh et al., Journal of Luminescence, 2009).", "With spin–orbit coupling a gap in r²SCAN+U is usually too narrow, so it needn't be nearer the real one than the gap without.", "r²SCAN+U can choose the wrong magnetic order, or give one to a crystal that really has none.", "With a U, an order of the f orbitals can distort a crystal far more than it really does."], "caution": "Some of these results are doubtful; see the notes after them.", "structure": {"cell": {"a": 5.982, "c": 7.337}, "sites": [["K", "1a", 0, 0, 0], ["K", "1b", "1/3", "2/3", 0.3264], ["K", "1c", "2/3", "1/3", 0.6634], ["U", "1a", 0, 0, 0.488], ["U", "1b", "1/3", "2/3", 0.8366], ["Zr", "1c", "2/3", "1/3", 0.1669], ["O", "3d", 0.1697, 0.8303, 0.6666], ["O", "3d", 0.4988, 0.5012, 0.9941], ["O", "3d", 0.8317, 0.1683, 0.3252]], "relaxed_in": "r²SCAN+U (U = 1 eV on uranium)", "starting_structure": "a calculated one from the Alexandria database"}, "values": {"has_imaginary_modes": false, "highest_frequency_cm-1": 836, "optical_frequencies_at_gamma_cm-1": [99, 99, 112, 113, 113, 115, 127, 127, 127, 132, 132, 133, 136, 136, 138, 191, 191, 192, 207, 207, 216, 216, 216, 238, 245, 254, 254, 296, 296, 325, 325, 332, 332, 337, 346, 470, 470, 483, 483, 484, 800, 824], "highest_longitudinal_frequency_at_gamma_cm-1": 826, "frequencies_at_zone_boundary_cm-1": {"A": [62, 62, 63, 78, 78, 87, 87, 115, 124, 135, 135, 135, 137, 137, 138, 140, 140, 140, 179, 184, 184, 203, 226, 226, 239, 239, 254, 256, 256, 268, 268, 314, 317, 317, 343, 343, 343, 352, 450, 450, 499, 499, 755, 774, 836], "M": [70, 96, 98, 101, 106, 107, 117, 120, 122, 122, 128, 132, 140, 149, 151, 155, 161, 162, 182, 188, 206, 207, 225, 229, 230, 242, 242, 257, 272, 277, 289, 290, 290, 323, 332, 342, 360, 410, 449, 472, 480, 501, 774, 779, 798], "L": [78, 79, 103, 107, 107, 120, 121, 122, 122, 124, 125, 136, 137, 143, 147, 151, 163, 168, 169, 199, 199, 218, 221, 231, 232, 239, 240, 246, 246, 270, 292, 301, 304, 316, 339, 341, 350, 429, 470, 475, 482, 484, 743, 787, 803]}, "dispersion_cm-1": {"(ζ, 0, 0)": {"ζ = 0": [0, 0, 0, 99, 102, 112, 113, 113, 115, 127, 127, 131, 132, 133, 133, 136, 138, 140, 191, 192, 207, 207, 211, 216, 216, 225, 238, 245, 254, 274, 296, 306, 325, 327, 332, 337, 346, 350, 470, 477, 483, 484, 730, 800, 824], "ζ = 1/4*": [56, 59, 85, 94, 114, 119, 119, 123, 126, 128, 130, 132, 135, 135, 138, 141, 149, 158, 168, 186, 192, 208, 221, 223, 231, 233, 240, 253, 255, 288, 294, 305, 308, 315, 330, 340, 351, 380, 458, 462, 493, 494, 745, 794, 814], "ζ = 1/2": [70, 96, 98, 101, 106, 107, 117, 120, 122, 122, 128, 132, 140, 149, 151, 155, 161, 162, 182, 188, 206, 207, 225, 229, 230, 242, 242, 257, 272, 277, 289, 290, 290, 323, 332, 342, 360, 410, 449, 472, 480, 501, 774, 779, 798]}, "(ζ, ζ, 0)": {"ζ = 0": [0, 0, 0, 99, 102, 112, 113, 113, 115, 127, 127, 131, 132, 133, 133, 136, 138, 140, 191, 192, 207, 207, 211, 216, 216, 225, 238, 245, 254, 274, 296, 306, 325, 327, 332, 337, 346, 350, 470, 477, 483, 484, 730, 800, 824], "ζ = 1/3*": [85, 94, 97, 106, 108, 109, 116, 121, 122, 124, 125, 129, 130, 133, 134, 163, 166, 169, 203, 203, 204, 214, 228, 230, 233, 245, 247, 250, 270, 273, 274, 278, 282, 342, 346, 351, 351, 429, 448, 477, 478, 483, 779, 784, 786], "ζ = 1/2": [70, 96, 98, 101, 106, 107, 117, 120, 122, 122, 128, 132, 140, 149, 151, 155, 161, 162, 182, 188, 206, 207, 225, 229, 230, 242, 242, 257, 272, 277, 289, 290, 290, 323, 332, 342, 360, 410, 449, 472, 480, 501, 774, 779, 798]}, "(0, 0, ζ)": {"ζ = 0": [0, 0, 0, 99, 99, 112, 113, 113, 118, 127, 127, 127, 132, 132, 133, 136, 136, 142, 191, 191, 198, 207, 207, 216, 216, 216, 241, 254, 254, 296, 296, 300, 325, 325, 332, 332, 346, 356, 470, 470, 483, 483, 728, 801, 826], "ζ = 1/4*": [44, 44, 68, 81, 81, 83, 106, 106, 119, 131, 131, 131, 136, 136, 138, 138, 139, 160, 177, 184, 184, 211, 220, 220, 226, 226, 249, 253, 253, 283, 283, 306, 322, 322, 338, 338, 344, 355, 458, 458, 493, 493, 739, 790, 831], "ζ = 1/2": [62, 62, 63, 78, 78, 87, 87, 115, 124, 135, 135, 135, 137, 137, 138, 140, 140, 140, 179, 184, 184, 203, 226, 226, 239, 239, 254, 256, 256, 268, 268, 314, 317, 317, 343, 343, 343, 352, 450, 450, 499, 499, 755, 774, 836]}}, "density_of_states": {"bin_width_cm-1": 50, "percent_of_modes": [0, 7, 27, 10, 16, 10, 11, 2, 1, 9, 0, 0, 0, 0, 1, 4, 2]}, "mean_frequency_cm-1": 262, "mean_frequency_by_element_cm-1": {"K": 131, "U": 169, "Zr": 218, "O": 332}, "debye_temperature_of_the_mean_frequency_K": 503, "widest_gap_cm-1": 223, "branch_groups": [{"branches": 38, "range_cm-1": [0, 429], "kinetic_energy_percent": {"O": 53, "K": 24, "U": 15}}, {"branches": 4, "range_cm-1": [448, 505], "kinetic_energy_percent": {"O": 94}}, {"branches": 3, "range_cm-1": [728, 836], "kinetic_energy_percent": {"O": 98}}], "zero_point_energy_meV_per_atom": 48.8, "vibrational_free_energy_meV_per_atom": {"50 K": 49, "100 K": 46, "200 K": 33, "298 K": 10, "600 K": -98, "1000 K": -299}, "vibrational_entropy_J_per_K_mol_atoms": {"50 K": 1.8, "100 K": 7.3, "200 K": 17.9, "298 K": 25.9, "600 K": 41.9, "1000 K": 54.3}, "isochoric_heat_capacity_J_per_K_mol_atoms": {"50 K": 4.6, "100 K": 11.7, "200 K": 18.6, "298 K": 21.3, "600 K": 23.8, "1000 K": 24.5}, "isochoric_specific_heat_at_298_K_J_per_g_K": 0.386, "mean_on_site_force_constant_N_per_m": {"K": 42, "U": 550, "Zr": 298, "O": 138}, "rms_displacement_along_one_axis_at_298_K_Å": {"K": 0.111, "U": 0.051, "Zr": 0.057, "O": 0.108}, "rms_displacement_along_one_axis_at_0_K_Å": {"K": 0.059, "U": 0.024, "Zr": 0.032, "O": 0.066}, "rms_displacement_by_axis_at_298_K_Å": {"K": {"c": 0.111, "perpendicular to c": 0.11}, "U": {"c": 0.05, "perpendicular to c": 0.051}, "Zr": {"c": 0.058, "perpendicular to c": 0.057}, "O": {"c": 0.107, "perpendicular to c": 0.108}}}, "ground_state": {"method": "r²SCAN+U", "program": "dft", "energy_above_hull_meV_per_atom": 5, "magnetic_order": "ferromagnetic", "kind_of_order_is_decided_in_this_method": false}, "notes_on_the_results": {"notes": ["The zone's boundary is listed only where a wave doubles the cell. The softest mode there has 99% of its kinetic energy on O. O moves furthest.", "The forces are those of its calculated ferromagnetic order at 0 K.", "Its d or f orbitals are ordered, and how its modes split depends on which of their states the search found.", "The remaining notes are on the crystal's structure and ground state.", "The crystal's relaxation began in space group P-3m1 with 15 atoms in the primitive cell, and didn't keep that symmetry.", "The magnetic order is undecided, since the lowest states are too close to rank with confidence."]}, "run_times": {"this_property": ["r²SCAN+U single point (15 atoms, 144 k-points, spin-polarised): 1.9 min on 4 vCPUs (Intel Xeon).", "r²SCAN+U single point, 90 runs (spin-polarised): from 52 s (15 atoms, 144 k-points) to 7.0 min (30 atoms, 72 k-points) on 16 vCPUs, summing to 3.6 h.", "PBEsol+U single point, 5 runs (15 atoms, spin-polarised): from 22 s (36 k-points, light settings) to 1.8 min (240 k-points) on 4 vCPUs (Intel Xeon), summing to 3.5 min.", "PBEsol+U search for the lowest filling of the orbitals, 2 runs (15 atoms, 18 k-points, spin-polarised, light settings): 18 s to 2.7 min each on 4 vCPUs (Intel Xeon).", "PBEsol+U relaxation (15 atoms, 48 k-points, spin-polarised, 7 steps): 2.2 min on 4 vCPUs (Intel Xeon).", "PBEsol+U single point with band energies, 2 runs (15 atoms, 240 k-points, spin-polarised): 15 s (bands at 30 k-points) and 44 s (bands at 39 k-points) on 16 vCPUs.", "PBEsol+U DFPT permittivity and Born charges with their ground state (15 atoms, 4×4×4 k-mesh, 144-point k-mesh for the field's response in a reduced basis, spin-polarised): 2.0 min on 16 vCPUs (AMD EPYC).", "phonopy, phonon spectrum and thermal properties from given force constants (15 atoms): 5 s on 4 vCPUs (AMD EPYC).", "phonopy, phonon density of states from given force constants (15 atoms): 3 s on 4 vCPUs (AMD EPYC).", "phonopy, phonon dispersion from given force constants (15 atoms): 2 s on 4 vCPUs (AMD EPYC).", "Together these used 59 vCPU-hours."]}}